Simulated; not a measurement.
{"formula": "Ca3Ge2As4", "space_group": "P2_1/c", "property": "refractive index and optical absorption", "method": {"name": "r²SCAN by independent particles, moved to HSE06's gap, without excitons, local fields, phonons or spin–orbit coupling", "program": "dft", "known_error": "In our tests on 54 crystals with direct gaps over 1.2 eV, it missed the refractive index measured below the gap by 3% on average, while Abbe numbers were about a quarter too high, and absorption near the edge was often only half the measured."}, "notes": ["The onsets share the error of HSE06's gap. In our tests on 150 semiconductors to which it gave 1 to 4 eV, HSE06 missed the measured gap by 0.3 eV on average, and was up to about 1 eV too narrow in ionic ones."], "caution": "Some of these results are doubtful; see the notes after them.", "structure": {"cell": {"a": 7.311, "b": 17.932, "c": 7.271, "beta": 111.66}, "sites": [["Ca", "4e", 0.2176, 0.1833, 0.0127], ["Ca", "4e", 0.2556, 0.0583, 0.5115], ["Ca", "4e", 0.2627, 0.5616, 0.5022], ["Ge", "4e", 0.2096, 0.6271, 0.0311], ["Ge", "4e", 0.3185, 0.7409, 0.9205], ["As", "4e", 0.0027, 0.5595, 0.7453], ["As", "4e", 0.03, 0.6862, 0.2238], ["As", "4e", 0.4857, 0.1954, 0.7684], ["As", "4e", 0.4946, 0.0659, 0.2526]], "relaxed_in": "r²SCAN", "starting_structure": "a measured one from the Crystallography Open Database"}, "values": {"refractive_index_at_long_wavelengths": 3.2, "electronic_permittivity": 10.3, "refractive_index_at_589_nm": 4.08, "refractive_index_at_589_nm_by_polarisation": {"at 17° from a": 3.87, "along b": 3.92, "at 39° from c": 4.44}, "birefringence_at_long_wavelengths": 0.184, "birefringence_at_589_nm": 0.57, "abbe_number": null, "onset_of_direct_absorption_at_1_per_μm_eV": 1.7, "onset_above_band_gap_eV": 0.48, "onset_of_direct_absorption_at_10_per_μm_eV": 2.1, "direct_absorption_at_589_nm_per_μm": 10, "efficiency_of_an_ideal_solar_cell_0.5_μm_thick_by_direct_absorption_percent": 20.1}, "ground_state": {"method": "r²SCAN", "program": "dft", "energy_above_hull_meV_per_atom": 0, "magnetic_order": "none"}, "notes_on_the_results": {"notes": ["Every transition is moved up by 0.29 eV, which makes the least direct gap 1.29 eV, as in HSE06. The band gap in HSE06 is 1.22 eV, and without phonons nothing is absorbed between the two.", "The transition across r²SCAN's least direct gap, at Γ, is forbidden or nearly so: its Kane energy 2|p|²/m is under 0.01 eV. The first transition at that point whose mean Kane energy is 1 eV or more lies 0.95 eV higher.", "Direct absorption that is under 1 per μm, but can still matter in a thick piece, begins at the least direct gap of 1.29 eV.", "Some polarisation reaches 1 per μm at 1.65 eV, and at 1.78 eV all of them do, a spread of 0.14 eV. The first polarisation lies at 6° from c and the last at 54° from a, 63° apart.", "Up to 8 eV, the mean ε₂, smoothed, has a peak of 14 at 4.3 eV.", "Light of 589 nm lies above the direct gap, so the index there is the real part of a complex one, which we haven't tested and which can change fast with the wavelength. The mean index rises by 0.0127 from 656 to 486 nm, for an Abbe number of 243.7, which doesn't count, since the crystal absorbs at or near those wavelengths.", "Sunlight (AM1.5G) offers 39.0 mA/cm² above the band gap of 1.22 eV, of which a film 500 nm thick on a mirror, with no reflection at its front, absorbs 24.0 by direct transitions. With only the radiative loss of a perfect absorber with that gap, a film's efficiency would be 20.1%.", "The remaining notes are on the crystal's structure and ground state.", "At its size, the gap in r²SCAN is typically 20 to 40% too narrow, by our tests, and can be under half the real one."]}, "run_times": {"this_property": ["HSE06 single point with band energies (36 atoms, 10 k-points, bands at 5 k-points): 90 s on 32 vCPUs (AMD EPYC).", "r²SCAN single point with independent-particle optics, 2 runs (36 atoms, 48 k-points): 69 s (1 k-point for the optics, 113 empty bands) and 55 min (221 empty bands) on 16 vCPUs (AMD EPYC).", "Together these used 16 vCPU-hours."]}}